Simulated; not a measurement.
{"formula": "Ni12GaGe3", "space_group": "P4/mmm", "property": "electric field gradients and quadrupole couplings", "method": {"name": "r²SCAN", "program": "our DFT code", "known_error": "In our tests on 74 crystals, none a known magnet or with a U, 83 quadrupole couplings lay typically 10% from the measured ones, but small ones can be far off, and in four salts with nearly degenerate d orbitals Fe's Mössbauer splittings were mostly 1.6 to 3 times too large."}, "notes": ["The gradients are for atoms at rest. Vzz is the tensor's principal value of largest size. A coupling is the size of eQVzz/h, for the isotope's tabulated quadrupole moment Q (Stone, IAEA, INDC(NDS)-0833, 2021). A site's number counts its element's sites in the structure's order.", "The gradients are those of the magnetic state, whose order, uneven filling of the orbitals or slight distortion can give a site a gradient or an asymmetry that the structure's symmetry forbids. Where it makes a site's atoms differ, the largest is given. An NQR line leaves out the hyperfine field of that order, which would split it."], "caution": "Some of these results are doubtful; see the notes after them.", "values": {"sites": {"Ni1": {"Vzz_1e21_V_per_m2": -1.64, "asymmetry": 0.0, "isotope": "61Ni", "quadrupole_coupling_size_MHz": 6.43, "highest_NQR_line_MHz": 3.22}, "Ni2": {"Vzz_1e21_V_per_m2": -4.91, "asymmetry": 0.0, "isotope": "61Ni", "quadrupole_coupling_size_MHz": 19.2, "highest_NQR_line_MHz": 9.62}, "Ni3": {"Vzz_1e21_V_per_m2": -4.6, "asymmetry": 0.0, "isotope": "61Ni", "quadrupole_coupling_size_MHz": 18.0, "highest_NQR_line_MHz": 9.0}, "Ni4": {"Vzz_1e21_V_per_m2": -3.2, "asymmetry": 0.04, "isotope": "61Ni", "quadrupole_coupling_size_MHz": 12.5, "highest_NQR_line_MHz": 6.27}, "Ni5": {"Vzz_1e21_V_per_m2": -4.68, "asymmetry": 0.05, "isotope": "61Ni", "quadrupole_coupling_size_MHz": 18.3, "highest_NQR_line_MHz": 9.16}, "Ga": {"Vzz_1e21_V_per_m2": 0.03}, "Ge1": {"Vzz_1e21_V_per_m2": 0.08, "asymmetry": 0.0, "isotope": "73Ge", "quadrupole_coupling_size_MHz": 0.363, "highest_NQR_line_MHz": 0.06}, "Ge2": {"Vzz_1e21_V_per_m2": 0.06, "asymmetry": 0.0, "isotope": "73Ge", "quadrupole_coupling_size_MHz": 0.278, "highest_NQR_line_MHz": 0.046}}}, "structure": {"cell": {"a": 3.534, "c": 14.139}, "sites": [["Ni", "1a", 0, 0, 0], ["Ni", "1b", 0, 0, 0.5], ["Ni", "2g", 0, 0, 0.2509], ["Ni", "4i", 0, 0.5, 0.1256], ["Ni", "4i", 0, 0.5, 0.3751], ["Ga", "1c", 0.5, 0.5, 0], ["Ge", "1d", 0.5, 0.5, 0.5], ["Ge", "2h", 0.5, 0.5, 0.249]], "relaxed_in": "r²SCAN", "starting_structure": "a calculated one from the Alexandria database"}, "ground_state": {"method": "r²SCAN", "program": "our DFT code", "energy_above_hull_meV_per_atom": 0, "magnetic_order": "ferromagnetic", "kind_of_order_is_decided_in_this_method": false}, "notes_on_the_results": {"notes": ["At Ga, a coarser mesh of k-points changes the gradient by 26%.", "By Löwdin's projections, Ga's p orbital along the axis of Vzz holds 0.88 electrons, and the two across it 0.87 each on average. These counts move charge from anions to cations, so they compare only between sites with like neighbours, and to about 0.03 electron. In our tests an imbalance of under 0.2 electron followed the gradient poorly.", "The gradient at Ni1, Ni2, Ni3, Ni4 and Ni5 is less sure than the known error says. In our repeats of gradients over 0.3 × 10²¹ V/m² that passed our other checks, our DFT code's and VASP's sizes differed by over a quarter at 17 of 48 sites of Ni and 12 of 44 of Ir, against 4% of all others.", "At Ni1, Ni2, Ni3, Ni4, Ni5, Ge1 and Ge2, a coarser mesh of k-points may change the gradient by up to a quarter, or by 0.04 × 10²¹ V/m² where it is small.", "At Ga the asymmetry comes out as 0.00, with Vzz along c, and 69Ga's coupling and highest NQR line as 0.136 and 0.068 MHz. Only Vzz is given as a value, and it shows only that the gradient is near zero, since in a metal so small a one may be mostly the k-mesh's noise.", "The remaining notes are on the crystal's structure and ground state.", "The magnetic order is undecided, since the lowest states are too close to rank with confidence. DFT often gives a metal weak moments that the real one lacks, so this one's may not be real."]}, "run_times": {"this_property": ["Our DFT code, r²SCAN single point with electric field gradients, 2 runs (16 atoms, spin-polarised): 38 s (484 k-points) and 76 s (1,014 k-points) on 16 vCPUs.", "Our DFT code, r²SCAN single point (16 atoms, 1,352 k-points, spin-polarised): 1.7 min on 16 vCPUs (AMD EPYC).", "Together these used 58 vCPU-minutes."]}}